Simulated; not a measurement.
{"reaction": "SiCl3(Me-amd) → SiCl3 + Me-amd", "what": "Loss of Me-amd from trichloro(N,N'-dimethylacetamidinato)silane as a radical, in the gas", "ligands": {"Me-amd": "N,N'-dimethylacetamidinato"}, "about": "Each species is calculated as one uncharged molecule in vacuum, in its lowest form found, whatever its form in a real solid, liquid or vapour. Molecules are chosen to fill series, and some have never been made.", "series": ["Loss of Me-amd from MCl3(Me-amd) as a radical, in the gas", "Loss of X from SiCl3X as a radical, in the gas", "Loss of Me-amd from Si(Me-amd)Z3 as a radical, in the gas"], "method": {"program": "The DFT code, in Gaussian basis sets, with all electrons and scalar relativity (X2C).", "structures": "Shapes, conformers and spins were searched with the learned potential OrbMol-v2. The lowest few of each spin were then relaxed in PBE0-D3(BJ), which also gave the harmonic vibrations. That used x2c-TZVPPall on C and H, and the energies' basis on other atoms.", "energies": "Single points on those structures, each with a search for lower electronic states, in x2c-TZVPPall (quadruple zeta from K on) with added diffuse functions, and with no counterpoise correction. Open shells are unrestricted, and so is a singlet where that lowers it. Each species has the spin that is lowest in ωB97M-V, which is the main method. ωB97M(2) is a double hybrid.", "CCSD(T)": "On restricted Hartree–Fock orbitals, in x2c-TZVPPall, plus MP2's change on going to x2c-QZVPPall with added diffuse functions. Hf to Hg instead have cc-pwCVTZ-PP and cc-pwCVQZ-PP, with core potentials. The valence is correlated, with any shells just under it, and the rest is frozen. It isn't extrapolated to a complete basis. Where CCSD(T)'s reference wasn't Hartree–Fock's lowest determinant, both runs of MP2 kept that reference, by maximum overlap. ", "thermal_terms": "An ideal gas at 1 bar, of rigid rotors with PBE0-D3(BJ)'s unscaled harmonic vibrations. The entropy of modes under about 100 cm⁻¹ is damped by Grimme's formula. Only one conformer counts, so entropies and free energies of floppy molecules are rough. All the methods share these terms, and the spin–orbit shift.", "charges_and_bond_orders": "Intrinsic charges and spin populations come from the DFT code's own form of intrinsic atomic orbitals, and bond orders are Wiberg–Mayer indices in similar orbitals.", "spin_orbit_coupling": "Only degenerate radicals' first-order lowering is counted, from their PBE0 orbitals, or for a free atom from the DFT code's built-in PBE atom."}, "check_against_measurements": "This reaction counts as unchecked, as the check had too few cases like it. On 36 measured main-group bond enthalpies (nearly all to H, halogens or alkyls, and none of them to Ga or In), ωB97M-V is off by a mean of 10 kJ/mol (3.1%), and passes the marks that were set beforehand.", "check_of_the_search": "Of 139 random reactions that were searched again, with 2.5 times the effort and other random starts, 0 of 263 species and 2 of 32 saddles came out over 4 kJ/mol lower. The largest fall in a barrier was 41 kJ/mol (13%). The reaction enthalpies moved by a mean of 0.1 kJ/mol (0.04%). That leaves out 1 whose repeat hadn't ended.", "doubts": ["Some of these results are doubtful; see the notes after them."], "products_less_reactants": {"enthalpy_at_298_K_kJ_per_mol": {"ωB97M-V": 428.1, "PBE0-D3(BJ)": 406.7, "r²SCAN-D4": 386.0, "ωB97M(2)": 432.7, "CCSD(T)": 424.5}, "agreement": "The 5 values agree on its sign. They span 47 kJ/mol, or 11% of ωB97M-V's.", "its_parts_kJ_per_mol": {"ωB97M-V electronic energy": 443.5, "spin–orbit shift": 0.0, "PBE0-D3(BJ) zero-point energy": -16.2, "heating to 298 K": 0.8}, "PBE0-D3(BJ)_entropy_at_298_K_J_per_mol_K": 200, "ωB97M-V_Gibbs_energy_at_1_bar_kJ_per_mol": {"298 K": 369, "500 K": 327, "700 K": 285}, "D3(BJ)_dispersion's_part_of_PBE0's_value_kJ_per_mol": 21.6}, "the_broken_bond_in_PBE0-D3(BJ)": {"ligand": "Me-amd", "binds": "by 2 of its 2 possible donor atoms", "distances_Å": {"Si–N": [1.795, 1.955]}, "sum_of_those_bonds'_orders": 1.09, "ligand's_intrinsic_charge_e": -0.14, "ligand's_Bader_charge_e": -0.72, "electronic_energy_to_part_the_unrelaxed_fragments_kJ_per_mol": 510, "their_relaxation_afterwards_kJ_per_mol": {"the rest": -32, "the ligand": -58}}, "ceilings_on_the_rate": {"method": "A rough ceiling, as no path was searched: the equilibrium constant, times the rate at which the two products would rejoin if every collision of hard spheres 5 Å across did so, and at most kT/h. A barrier to rejoining, a change of spin or the need to line up makes the real rate lower, perhaps by powers of ten. It's the forward rate alone, in the high-pressure limit, so a small molecule at a reactor's pressure can be far slower, and a surface far faster. The rates aren't checked against measurements, and an error of 10 kJ/mol changes one 8-fold at 300 °C. The methods share their entropies, whose error can be tenfold too, and isn't in the spread.", "200 °C": {"log10_of_the_rate_per_s": {"ωB97M-V": -27.0, "PBE0-D3(BJ)": -24.6, "r²SCAN-D4": -22.3, "ωB97M(2)": -27.5, "CCSD(T)": -26.6}, "spread_across_methods_in_powers_of_ten": 5.2, "in_ωB97M-V": {"set_by": "the products' parting", "ΔH_kJ_per_mol": 427, "log10_of_the_prefactor_of_exp(−ΔH/RT)_per_s": 20.1}}, "300 °C": {"log10_of_the_rate_per_s": {"ωB97M-V": -18.7, "PBE0-D3(BJ)": -16.7, "r²SCAN-D4": -14.9, "ωB97M(2)": -19.1, "CCSD(T)": -18.4}, "spread_across_methods_in_powers_of_ten": 4.3, "in_ωB97M-V": {"set_by": "the products' parting", "ΔH_kJ_per_mol": 426, "log10_of_the_prefactor_of_exp(−ΔH/RT)_per_s": 20.1}}, "400 °C": {"log10_of_the_rate_per_s": {"ωB97M-V": -12.9, "PBE0-D3(BJ)": -11.2, "r²SCAN-D4": -9.6, "ωB97M(2)": -13.3, "CCSD(T)": -12.6}, "spread_across_methods_in_powers_of_ten": 3.6, "in_ωB97M-V": {"set_by": "the products' parting", "ΔH_kJ_per_mol": 425, "log10_of_the_prefactor_of_exp(−ΔH/RT)_per_s": 20.0}}}, "species": [{"species": "SiCl3(Me-amd)", "name": "trichloro(N,N'-dimethylacetamidinato)silane", "formula": "C4H9Cl3N2Si", "spin": "singlet", "starts_relaxed": {"by the learned potential": 24, "by DFT, until clearly higher": 1}, "in_PBE0-D3(BJ)": {"bonds_to_the_centre": [{"ligand": "Cl", "count": 2, "distances_Å": {"Si–Cl": 2.073}, "bond_order": 0.83, "relaxed_force_constant_N_per_m": 237, "ligand's_intrinsic_charge_e": -0.34}, {"ligand": "Cl", "count": 1, "distances_Å": {"Si–Cl": 2.117}, "bond_order": 0.74, "relaxed_force_constant_N_per_m": 198, "ligand's_intrinsic_charge_e": -0.4}, {"ligand": "Me-amd", "count": 1, "binds": "by 2 of its 2 possible donor atoms", "distances_Å": {"Si–N": [1.795, 1.955]}, "sum_of_those_bonds'_orders": 1.09, "ligand's_intrinsic_charge_e": -0.14}], "angles_degrees": {"Cl–Si–Cl": [97, 115], "Cl–Si–N": [91, 96, 121, 164], "N–Si–N": [68]}, "centre's_charge_e": {"intrinsic": 1.22, "Bader": 3.02}, "dipole_moment_D": 7.37, "highest_filled_level_eV": -7.14, "orbital_gap_eV": 6.4, "zero_point_energy_kJ_per_mol": 363.5, "entropy_at_298_K_J_per_mol_K": 482, "strongest_harmonic_infrared_bands_[cm⁻¹,km/mol]": [[489, 145], [547, 98], [616, 117], [1544, 260], [1722, 210]], "atoms_Å": "Si 0.000 0.000 0.000; Cl -1.531 -1.340 0.400; Cl -1.044 1.764 0.529; Cl 1.461 0.115 1.467; C 0.106 1.616 -2.550; N 0.359 0.497 -1.687; C 1.024 -0.630 -2.011; C 1.625 -0.887 -3.338; N 1.010 -1.376 -0.954; C 1.565 -2.670 -0.724; H 1.035 2.065 -2.913; H -0.433 2.366 -1.977; H -0.509 1.335 -3.409; H 0.852 -0.833 -4.108; H 2.104 -1.862 -3.383; H 2.363 -0.115 -3.563; H 0.769 -3.375 -0.471; H 2.101 -3.046 -1.597; H 2.258 -2.628 0.119"}}, {"species": "SiCl3", "name": "silicon trichloride", "formula": "Cl3Si", "spin": "doublet", "⟨S²⟩_in_ωB97M-V": 0.752, "starts_relaxed": {"by the learned potential": 16, "by DFT, until clearly higher": 3}, "in_PBE0-D3(BJ)": {"bonds_to_the_centre": [{"ligand": "Cl", "count": 3, "distances_Å": {"Si–Cl": 2.043}, "bond_order": 0.97, "relaxed_force_constant_N_per_m": 277, "ligand's_intrinsic_charge_e": -0.28}], "angles_degrees": {"Cl–Si–Cl": [109]}, "centre's_charge_e": {"intrinsic": 0.83, "Bader": 2.2}, "centre's_intrinsic_spin_population": 0.73, "dipole_moment_D": 0.56, "highest_filled_level_eV": -7.11, "orbital_gap_eV": 3.62, "zero_point_energy_kJ_per_mol": 13.2, "entropy_at_298_K_J_per_mol_K": 320, "strongest_harmonic_infrared_bands_[cm⁻¹,km/mol]": [[162, 2], [237, 5], [470, 19], [586, 336]], "atoms_Å": "Si 0.000 0.000 0.000; Cl 1.492 -1.090 -0.872; Cl 0.584 1.951 0.158; Cl -0.384 -0.747 1.862"}}, {"species": "Me-amd", "name": "the neutral radical of the N,N'-dimethylacetamidinato ligand", "formula": "C4H9N2", "smiles": "C[N]C(C)=NC", "spin": "doublet", "⟨S²⟩_in_ωB97M-V": 0.786}], "notes_on_the_results": {"doubts": ["The DFT code warned of Me-amd in CCSD(T) (reference not lowest), so that method's value is less sure."]}, "run_times": ["search over shapes, conformers and spins, with the learned potential OrbMol-v2, 3 runs (4 to 19 atoms): 11 to 101 s each on 4 vCPUs (AMD EPYC).", "PBE0-D3(BJ) relaxations and vibrations, in the DFT code (19 atoms): 287 s on 8 vCPUs (AMD EPYC).", "single points in four functionals, with PBE0's charges and bond orders, in the DFT code (19 atoms): 164 s on 8 vCPUs (AMD EPYC).", "PBE0-D3(BJ) relaxations and vibrations, in the DFT code, 2 runs (4 to 15 atoms): 69 s each on 4 vCPUs (AMD EPYC).", "single points in four functionals, with PBE0's charges and bond orders, in the DFT code, 2 runs (4 to 15 atoms): 15 to 68 s each on 4 vCPUs (AMD EPYC).", "CCSD(T) in a triple-zeta basis, and MP2 in a quadruple-zeta one, in the DFT code (19 atoms): 430 s on 32 vCPUs (AMD EPYC).", "CCSD(T) in a triple-zeta basis, and MP2 in a quadruple-zeta one, in the DFT code (4 atoms): 19 s on 8 vCPUs (AMD EPYC).", "CCSD(T) in a triple-zeta basis, and MP2 in a quadruple-zeta one, in the DFT code, 2 runs (15 atoms): 464 to 522 s each on 16 vCPUs (AMD EPYC).", "PBE0-D3(BJ) single points of the two unrelaxed fragments, in the DFT code (15 atoms): 9 s on 8 vCPUs (AMD EPYC)."]}